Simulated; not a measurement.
{"material": "amorphous Al₀.₉Be₀.₁O₀.₈₈N₀.₃₈ on GaN", "family": "amorphous insulators on GaN and silicon carbide", "design": {"channel": "GaN", "host": "Al", "guest": "Be", "share": 0.1, "nitrogen": 0.3}, "what": "one cell of amorphous Al₀.₉Be₀.₁O₀.₈₈N₀.₃₈", "formula": "Al52Be6N22O51", "method": "Quenched from the melt with the learned potential PET-MAD, which also gave the vibrations, and relaxed with its cell in r²SCAN (our DFT code). The gap with vibrations is from one snapshot, so its difference from the gap at rest is noisy. A gap is at Γ. It passes over one filled level for every 20 anions, and up to as many empty ones that are spread over fewer than ten atoms. The optical permittivity is from r²SCAN in VASP.", "check_against_measurements": {"summary": "Barriers for holes were compared with 18 photoemission values from three groups, mostly of simple oxides on GaN. A change of insulator within one group's values was 0.63 eV off, against 1.03 eV for predicting no change, but among the metal oxides alone it was hardly better than predicting no change. Barriers for electrons failed the same check (1.6 eV off, no better than no change), and oxynitrides, the interface's own dipole and the other properties are unchecked.", "properties": {"barrier for holes": {"bar": "missed, with an error in a change of 0.63 eV, where 0.5 was allowed and predicting no change gives 1.03", "least_change_taken_as_resolved": "0.65 eV"}}, "failed": {"barrier for electrons": "an error in a change of 1.63 eV, against a bar of 0.50 and 1.60 for predicting no change"}}, "known_limit": "Against 12 measured cases on GaN and SiC, ten of this method's conduction edges were within about 0.8 eV, as often high as low. MgO's was about 3 eV too low, and that of an oxide of Al and Ti 1.5 eV too high. So a change in the barrier for electrons between insulators was no better than predicting none.", "caveats": ["By our own rule, a cell is partly crystallised if its cations' strongest Bragg peak is over half a perfect crystal's. Glassy ones have 0.15 to 0.4 of it, and some lie between.", "The hybrid's gaps of these glasses can miss those of real films by about 2 eV either way. Silica's is 9.9 eV against a measured 8.9 (Afanas'ev and Stesmans, 2000), and MgO's barriers on GaN are 2.3 eV for holes and 0.1 for electrons, against a measured 1.2 and 2.8 (Supardan and colleagues, 2019)."], "quench_ps": 14.1, "partly_crystallised": false, "gap_ev": {"r2scan": 3.575, "hse06": 4.448, "dielectric_dependent_pbe0": 5.834, "dielectric_dependent_pbe0_with_vibrations": 5.741}, "cations": {"Al": {"anions_around": 4.231, "median_bond_angstrom": 1.834}, "Be": {"anions_around": 3.5, "median_bond_angstrom": 1.604}}, "largest_force_left_ev_angstrom": 0.035, "structure_from_learned_potential": {"lattice_angstrom": [[11.544, 0.0, 0.0], [0.0, 11.544, 0.0], [0.0, 0.0, 11.544]], "sites_fractional": [["Al", 0.5507, 0.3897, 0.493], ["O", 0.3135, 0.1449, 0.6317], ["Al", 0.9307, 0.3947, 0.5959], ["Al", 0.0219, 0.8746, 0.7649], ["N", 0.8048, 0.9082, 0.3369], ["O", 0.4082, 0.5572, 0.8282], ["Al", 0.2777, 0.7689, 0.1439], ["O", 0.0765, 0.4115, 0.5544], ["N", 0.7372, 0.32, 0.9338], ["O", 0.2533, 0.413, 0.7027], ["Al", 0.0296, 0.3551, 0.1357], ["Al", 0.6925, 0.5646, 0.3641], ["Al", 0.0319, 0.7881, 0.5078], ["N", 0.1971, 0.545, 0.9118], ["O", 0.6609, 0.5013, 0.7961], ["O", 0.2889, 0.167, 0.1164], ["Al", 0.5744, 0.9791, 0.8885], ["Al", 0.8861, 0.3019, 0.8751], ["O", 0.7042, 0.1051, 0.7615], ["O", 0.6933, 0.1463, 0.387], ["Be", 0.7385, 0.9314, 0.0593], ["Al", 0.3502, 0.3278, 0.3665], ["Al", 0.6314, 0.2155, 0.8554], ["N", 0.8543, 0.3551, 0.1782], ["Al", 0.3238, 0.7606, 0.4617], ["Al", 0.5612, 0.1031, 0.1244], ["Al", 0.1751, 0.8947, 0.3566], ["N", 0.6769, 0.5967, 0.5235], ["O", 0.6718, 0.3421, 0.5789], ["O", 0.5588, 0.7009, 0.722], ["Al", 0.5336, 0.1339, 0.3801], ["Al", 0.7288, 0.311, 0.0973], ["O", 0.9202, 0.6711, 0.2371], ["N", 0.2997, 0.7887, 0.7826], ["Al", 0.2105, 0.7607, 0.651], ["N", 0.3017, 0.0608, 0.8746], ["N", 0.6847, 0.0109, 0.1605], ["O", 0.0023, 0.3052, 0.9857], ["N", 0.3167, 0.817, 0.2992], ["Al", 0.7048, 0.6732, 0.0955], ["O", 0.0501, 0.8038, 0.3349], ["O", 0.0886, 0.0935, 0.0374], ["O", 0.8643, 0.3186, 0.4742], ["N", 0.3517, 0.3213, 0.9433], ["O", 0.4924, 0.0516, 0.5046], ["Al", 0.4513, 0.8994, 0.2632], ["Al", 0.6738, 0.8537, 0.2459], ["Al", 0.0309, 0.0439, 0.1766], ["O", 0.7676, 0.8115, 0.1174], ["O", 0.4681, 0.5042, 0.566], ["Al", 0.3227, 0.9004, 0.9024], ["Al", 0.0895, 0.8266, 0.0438], ["Al", 0.7595, 0.2171, 0.5134], ["O", 0.2741, 0.6398, 0.5689], ["Al", 0.1059, 0.1792, 0.3791], ["Al", 0.8199, 0.029, 0.8324], ["Al", 0.8149, 0.9508, 0.4915], ["O", 0.5298, 0.8236, 0.1537], ["O", 0.0078, 0.5042, 0.1082], ["Be", 0.6492, 0.0102, 0.6765], ["O", 0.9116, 0.6891, 0.4799], ["Be", 0.0686, 0.6747, 0.2545], ["N", 0.4671, 0.2646, 0.452], ["N", 0.1499, 0.0381, 0.2871], ["O", 0.1424, 0.2163, 0.7959], ["Al", 0.4984, 0.7534, 0.0215], ["Al", 0.3006, 0.657, 0.888], ["N", 0.4773, 0.858, 0.9091], ["O", 0.8919, 0.946, 0.7334], ["N", 0.4521, 0.0633, 0.2525], ["Al", 0.5467, 0.9086, 0.5059], ["Al", 0.2231, 0.0958, 0.7364], ["O", 0.2736, 0.4384, 0.4387], ["Al", 0.1197, 0.4401, 0.4064], ["Al", 0.1432, 0.5466, 0.0567], ["N", 0.2438, 0.9004, 0.0497], ["O", 0.7266, 0.9514, 0.9276], ["O", 0.1017, 0.0023, 0.7095], ["O", 0.2582, 0.2125, 0.3572], ["O", 0.8405, 0.0964, 0.5557], ["Be", 0.9371, 0.6116, 0.3691], ["Al", 0.1119, 0.3394, 0.7022], ["O", 0.0432, 0.8375, 0.9051], ["Al", 0.2952, 0.1058, 0.2558], ["O", 0.6761, 0.6654, 0.2512], ["Al", 0.9131, 0.8258, 0.2506], ["Al", 0.7817, 0.0593, 0.2751], ["N", 0.9524, 0.3371, 0.7371], ["Al", 0.7076, 0.4804, 0.6503], ["Al", 0.5519, 0.6035, 0.8345], ["Be", 0.8192, 0.6239, 0.5468], ["O", 0.9873, 0.9025, 0.1369], ["Al", 0.3026, 0.4394, 0.8548], ["O", 0.9609, 0.9215, 0.5215], ["O", 0.0718, 0.5753, 0.3563], ["Al", 0.5368, 0.653, 0.5768], ["Al", 0.4625, 0.8227, 0.7386], ["O", 0.6131, 0.2404, 0.1815], ["Al", 0.8967, 0.3503, 0.3285], ["Al", 0.3105, 0.493, 0.5826], ["Al", 0.5487, 0.3793, 0.2133], ["O", 0.5945, 0.4436, 0.3483], ["O", 0.0683, 0.1523, 0.5209], ["N", 0.0535, 0.3239, 0.3134], ["O", 0.685, 0.9316, 0.57], ["Al", 0.0525, 0.1791, 0.9169], ["O", 0.3591, 0.6925, 0.0348], ["O", 0.8517, 0.52, 0.6241], ["Al", 0.9918, 0.0507, 0.6015], ["O", 0.7983, 0.5643, 0.0458], ["O", 0.9092, 0.1408, 0.8791], ["O", 0.3983, 0.3595, 0.22], ["O", 0.1849, 0.4011, 0.1208], ["N", 0.1937, 0.8388, 0.5064], ["Al", 0.4139, 0.1913, 0.8794], ["O", 0.6245, 0.435, 0.0973], ["O", 0.9184, 0.1181, 0.2456], ["N", 0.4552, 0.7884, 0.5497], ["Al", 0.2374, 0.0577, 0.0219], ["O", 0.8409, 0.5082, 0.3419], ["O", 0.0576, 0.7595, 0.6674], ["Al", 0.6888, 0.4859, 0.9615], ["O", 0.5106, 0.2462, 0.7731], ["Al", 0.8761, 0.526, 0.1706], ["O", 0.5411, 0.9595, 0.7316], ["N", 0.1389, 0.6945, 0.1317], ["Al", 0.3075, 0.3202, 0.09], ["Be", 0.4144, 0.156, 0.5562], ["N", 0.6011, 0.6402, 0.9791], ["N", 0.543, 0.1194, 0.9637], ["O", 0.5688, 0.8789, 0.3591]]}, "structure_after_r2scan": {"lattice_angstrom": [[11.931, -0.128, -0.04], [-0.128, 11.586, -0.255], [-0.04, -0.255, 10.952]], "sites_fractional": [["Al", 0.5637, 0.4051, 0.4856], ["O", 0.318, 0.1084, 0.6311], ["Al", 0.9329, 0.4046, 0.5861], ["Al", 0.006, 0.8767, 0.7608], ["N", 0.8065, 0.908, 0.3495], ["O", 0.4031, 0.5474, 0.8203], ["Al", 0.271, 0.7709, 0.1434], ["O", 0.0732, 0.4197, 0.5435], ["N", 0.7342, 0.313, 0.9227], ["O", 0.2531, 0.3963, 0.68], ["Al", 0.0321, 0.3546, 0.1232], ["Al", 0.698, 0.5808, 0.3639], ["Al", 0.0358, 0.7984, 0.5053], ["N", 0.1955, 0.537, 0.8969], ["O", 0.6541, 0.4972, 0.7975], ["O", 0.2862, 0.1715, 0.1203], ["Al", 0.5693, 0.9739, 0.8892], ["Al", 0.8806, 0.2902, 0.8601], ["O", 0.699, 0.1108, 0.7487], ["O", 0.6967, 0.1455, 0.4014], ["Be", 0.7372, 0.9308, 0.056], ["Al", 0.3585, 0.3385, 0.3595], ["Al", 0.6237, 0.2093, 0.8494], ["N", 0.8608, 0.3473, 0.174], ["Al", 0.3232, 0.764, 0.4658], ["Al", 0.5663, 0.1003, 0.1323], ["Al", 0.1797, 0.8996, 0.3622], ["N", 0.6823, 0.6057, 0.535], ["O", 0.6789, 0.3506, 0.579], ["O", 0.5512, 0.6986, 0.7318], ["Al", 0.5404, 0.1414, 0.3967], ["Al", 0.7291, 0.3079, 0.0973], ["O", 0.9231, 0.6777, 0.2286], ["N", 0.2975, 0.781, 0.7868], ["Al", 0.2027, 0.7556, 0.6553], ["N", 0.297, 0.0536, 0.8793], ["N", 0.6856, 0.0091, 0.1653], ["O", 0.9963, 0.298, 0.9721], ["N", 0.3181, 0.8239, 0.3019], ["Al", 0.7083, 0.6748, 0.0962], ["O", 0.0546, 0.8086, 0.3354], ["O", 0.0821, 0.0978, 0.0402], ["O", 0.8693, 0.3157, 0.4599], ["N", 0.3542, 0.3175, 0.931], ["O", 0.5258, 0.0699, 0.542], ["Al", 0.4537, 0.9025, 0.2694], ["Al", 0.6732, 0.8532, 0.2536], ["Al", 0.0304, 0.0517, 0.1889], ["O", 0.7699, 0.8143, 0.1111], ["O", 0.4673, 0.51, 0.5585], ["Al", 0.3211, 0.8968, 0.9108], ["Al", 0.0845, 0.8293, 0.0458], ["Al", 0.7706, 0.223, 0.5254], ["O", 0.2715, 0.6406, 0.5658], ["Al", 0.1323, 0.1903, 0.3894], ["Al", 0.8055, 0.0208, 0.8113], ["Al", 0.8267, 0.9446, 0.5214], ["O", 0.5324, 0.8253, 0.1599], ["O", 0.0049, 0.5016, 0.1011], ["Be", 0.6265, 0.0305, 0.6598], ["O", 0.9098, 0.7045, 0.4836], ["Be", 0.0622, 0.6785, 0.249], ["N", 0.4912, 0.2875, 0.4112], ["N", 0.1545, 0.0456, 0.2979], ["O", 0.1426, 0.2142, 0.7921], ["Al", 0.4959, 0.7489, 0.0263], ["Al", 0.2994, 0.6479, 0.8838], ["N", 0.4713, 0.8583, 0.9165], ["O", 0.8717, 0.9208, 0.7152], ["N", 0.4544, 0.0641, 0.2609], ["Al", 0.5513, 0.9089, 0.5227], ["Al", 0.2188, 0.088, 0.7388], ["O", 0.2697, 0.4449, 0.4229], ["Al", 0.1179, 0.4456, 0.3921], ["Al", 0.1362, 0.5452, 0.0459], ["N", 0.2342, 0.9028, 0.056], ["O", 0.7174, 0.9527, 0.9182], ["O", 0.0831, 0.0113, 0.7231], ["O", 0.2763, 0.2169, 0.3729], ["O", 0.8556, 0.1034, 0.5638], ["Be", 0.9313, 0.6195, 0.3668], ["Al", 0.1076, 0.3133, 0.6695], ["O", 0.0272, 0.8441, 0.9067], ["Al", 0.3047, 0.108, 0.2623], ["O", 0.6766, 0.6876, 0.2591], ["Al", 0.9096, 0.829, 0.2525], ["Al", 0.7773, 0.0537, 0.2925], ["N", 0.9492, 0.3195, 0.7163], ["Al", 0.7165, 0.4897, 0.6522], ["Al", 0.5435, 0.5928, 0.8363], ["Be", 0.8243, 0.6342, 0.5545], ["O", 0.9868, 0.9105, 0.1446], ["Al", 0.2955, 0.4276, 0.8402], ["O", 0.9795, 0.94, 0.5164], ["O", 0.0626, 0.5773, 0.3506], ["Al", 0.5395, 0.654, 0.5764], ["Al", 0.4549, 0.8159, 0.7395], ["O", 0.6218, 0.2366, 0.188], ["Al", 0.9134, 0.2818, 0.3082], ["Al", 0.3117, 0.496, 0.5752], ["Al", 0.5484, 0.3686, 0.225], ["O", 0.5995, 0.468, 0.343], ["O", 0.0917, 0.1834, 0.5455], ["N", 0.0659, 0.3096, 0.3012], ["O", 0.6889, 0.9342, 0.5783], ["Al", 0.0436, 0.1686, 0.9044], ["O", 0.3565, 0.6932, 0.0364], ["O", 0.8572, 0.5279, 0.6288], ["Al", 0.0007, 0.0734, 0.6003], ["O", 0.7911, 0.5572, 0.0506], ["O", 0.9034, 0.1273, 0.8627], ["O", 0.3991, 0.3693, 0.2068], ["O", 0.1822, 0.4036, 0.1098], ["N", 0.1981, 0.8424, 0.5151], ["Al", 0.4076, 0.1779, 0.8861], ["O", 0.6228, 0.4216, 0.098], ["O", 0.9128, 0.124, 0.2658], ["N", 0.4568, 0.7867, 0.5518], ["Al", 0.2252, 0.0583, 0.027], ["O", 0.833, 0.5281, 0.3377], ["O", 0.0551, 0.7613, 0.6663], ["Al", 0.6817, 0.4788, 0.9641], ["O", 0.4974, 0.2051, 0.753], ["Al", 0.8768, 0.5158, 0.1741], ["O", 0.5339, 0.9542, 0.7268], ["N", 0.1357, 0.6958, 0.1241], ["Al", 0.3045, 0.3251, 0.0835], ["Be", 0.4402, 0.1334, 0.6401], ["N", 0.5948, 0.6346, 0.9876], ["N", 0.5399, 0.1189, 0.9638], ["O", 0.5695, 0.8936, 0.3681]]}, "run_times": ["r²SCAN and HSE06 on the channel's crystal in our DFT code (4 atoms): 11 s on 16 vCPUs (Intel Xeon).", "melt, quench and vibrations of the glass with PET-MAD, 6 runs (131 atoms): 2,714 to 2,828 s each on 4 vCPUs (AMD EPYC).", "r²SCAN relaxation of the glass in our DFT code, 6 runs (131 atoms): 137 to 775 s each on 16 vCPUs (Intel Xeon).", "levels of the glass in our DFT code, once with HSE06 and twice with dielectric-dependent PBE0, 6 runs (131 atoms): 195 to 457 s each on 16 vCPUs (Intel Xeon).", "melt and quench of the insulator on the channel with PET-MAD, 10 runs (316 atoms): 913 to 2,798 s each on 16 vCPUs (AMD EPYC, Intel Xeon).", "r²SCAN relaxation of the stack in our DFT code, 10 runs (406 atoms): 286 to 985 s each on 16 vCPUs (Intel Xeon)."]}